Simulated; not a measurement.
{"subject": "A step of wet etching: the Mo–O bond of MoO₂(OH)–OMoO₂OH, attacked in water by two HF, with 3 further water molecules", "context": "The cluster is a free molecule that stands for one site of MoO₃, as on the metal in an oxidising bath, with no lattice to hold it. A metal starts with at most four neighbours here, fewer than it has in many solids, and so may react far more easily than its film. Its levels include its uptake of water, which is taken to be fast, so they aren't like for like with a nonmetal's. It can take up only the case's own few waters, which it shares with any second metal, so it may still have too few. The etchant is met in concentrated HF. Clusters and etchants are crossed systematically, so this needn't be a workable etch, and one step's rate isn't a film's etch rate.", "cluster_smiles": "[O]=[Mo](=[O])([OH])[O:2][Mo:1](=[O])(=[O])[OH]", "etchant_smiles": "[FH:3].F", "numbered_atoms": "1 is the centre, 2 leaves it, and 3 or an atom like it attacks. Protons on N, O, S and halogens are free to move, so the names are of the starting forms.", "total_charge": 0, "method": {"search": "A learned potential (OrbMol-v2), with a correction for the solvent that we fitted to DFT, searched at random for the complexes, intermediates and saddles, with protons passing directly or by way of the other molecules. It kept only paths on which the named etchant breaks the named bond, though a water may bind the centre too, and which leave the cluster's other bonds whole. So an attack by another of the molecules, on another bond or on a capping group may be faster. It also left out structures with a further bridge to a metal, which can be much lower. Most of that search ran on a quicker network that we taught to copy the potential, which then refined the lowest. A second search tried more of the waters on each metal, and other ways of sharing them and their protons, at the minima and saddles of the likelier paths, and a third did so again at those that then seemed to decide the barrier. DFT converged those that seemed clearly lower, and ωB97M-V chose among them. B3LYP-D4 binds each of a metal's ligands about 10 kJ/mol more weakly than ωB97M-V. That, and its liking for H₃O⁺, were then allowed for in choosing those forms, the paths and the side wells. All structures are closed shells, so no path by way of radicals, or of the solid's own electrons and holes, was searched.", "structures_and_vibrations": "B3LYP-D4 in PySCF, in a C-PCM continuum of water with SMD's radii (but at least 2 Å for metals), then converged the lowest candidates, followed each saddle downhill to both its ends by relaxations in short steps, and gave the vibrations, by differences of its forces. Its basis is def2-SVP on H to F, and def2-TZVP on heavier atoms without the main groups' f functions, with diffuse functions on N, chalcogens and halogens. Every structure, vibration and energy here is from DFT or beyond. ", "energies": "Final energies are single points by PySCF, in the def2-TZVPD basis with density fitting, in SMD's continuum of water at 25 °C, with SMD18's radii for Br and I and at least 2 Å for each metal. Elements past Kr have def2's scalar-relativistic core potentials, and there is no other relativity, no spin–orbit coupling and no counterpoise correction. The second continuum is C-PCM, with 1.2 times the van der Waals radii (1.32 Å for H, and at least 2.4 Å for metals) and no surface tensions. The values in a vacuum are on the same structures. There most ions with two or more negative charges don't bind their last electrons, which only the basis holds in. CCSD(T) is a composite estimate of its basis limit in a vacuum, with ωB97M-V's solvation energy added: Hartree–Fock in quadruple zeta, MP2's correlation extrapolated from triple and quadruple zeta (both by PySCF), and Psi4's DLPNO-CCSD(T) less its local MP2 in triple zeta, with its normal cut-offs, but for a tight one on pairs and looser ones on triples. The bases are jun-cc-pV(n+d)Z for H, B to F and Al to Cl, cc-pwCVnZ for the d block, and aug-cc-pwCVnZ less its highest diffuse shell for the heavier p block, with core potentials from Cu on. The d block's outer cores and the heavier p block's d shells are correlated, and other cores are frozen. On 14 small reactions of ours, the local approximation was 0.014 eV (0.6% of their mean size) from canonical CCSD(T) on average, and at most 0.04 eV (3%), and bound every complex a little too weakly.", "charges_and_bond_orders": "Charges, Wiberg's bond orders (both in intrinsic atomic orbitals) and frontier levels are ωB97M-V's in SMD. Atoms are numbered by their lines in that point's own structure, and angles are in degrees.", "free_energies": "A free energy adds to each method's energy the zero-point and thermal terms of a rigid rotor and harmonic oscillator, with Grimme's free-rotor entropy for soft modes, at 1 mol/L. Each state is the lowest arrangement that was found for it, with no symmetry number or entropy of conformers, so values are for one bond. Changes of conformer and of hydrogen bonds, the moves of protons away from an intermediate's centre or within the reactants' and products' complexes, and a metal's uptake of water are all taken to be fast.", "barriers_and_rates": "The barrier is the largest rise in free energy along the path, from the separate reactants, their complex, or any intermediate that is reached before that rise's top. B3LYP-D4, with estimated thermal terms, judges which minima off the path are so reached. But where such a minimum seemed deep enough to raise the barrier, and its way in lay within about 30 kJ/mol of that top, ωB97M-V at 25 °C settles it for all methods. Every method's barrier is along the path that is lowest by ωB97M-V, which needn't be its own lowest. Rates are Eyring's, with no tunnelling or recrossing. The continuum is that of pure water at 25 °C at every temperature, which is a rough stand-in for a hot or concentrated bath, and its own entropy is counted in the energy. Bringing molecules together costs a gas's entropy here, so a barrier from the separate reactants probably grows too fast with temperature, by roughly 15 kJ/mol in 100 K, and these rates give no reliable activation energy."}, "known_errors": "These calculations missed their check against measurements, in every method. On 31 measured rates of molecules in water, ωB97M-V's barriers are 13 kJ/mol (17%) off on average, which is over a hundredfold in rate. It orders 49 of 53 clearly different pairs of molecules' rates rightly, but its differences are about as far off as the measured ones are large. Against 19 etch rates of Si, Ge and their compounds, each taken as one site's barrier, it's 27 kJ/mol (30%) off, and orders only 16 of 21 clear pairs rightly, so it doesn't predict selectivities. Its 22 activation energies are 30 kJ/mol (51%) too low on average. No molecule tested an oxidation, fluoride's attack on Si, or any bond of Si or Ge but Si–O, and nothing tested HfO₂, ZrO₂, a low-k film or any III–V compound but AlN. For metals, ωB97M-V's barriers are 15 kJ/mol (29%) too low on average for eight exchanges on dissolved Al and Ga. Against nine etch rates of metals' oxides they are 44 (54%) too low, and order only 8 of 14 clear pairs rightly. In our own tests, three new searches in place of the one, with an earlier and less thorough way of following them up, moved 102 barriers by 4 kJ/mol (6%) on average, 13 of them by over 10, and by at most 26. Converging and vibrating the structures again in a triple-zeta basis on every atom moved 21 smaller cases' barriers by 1.2 kJ/mol (1.4%) on average, and by at most 4. The forces leave out the grid's response. Adding it, on a finer grid, moved 34 structures' free energies by 0.3 kJ/mol on average (0.4% of a typical barrier), and by at most 3.", "separate_reactants": {"about": "The zero of every level is the cluster alone at 1 mol/L, and the etchant together with its waters at 1 mol/L, each in the continuum. That leaves out the coming together of HF and HF from a dilute bath, whose free energy is +4 kJ/mol by ωB97M-V at 1 mol/L, from three waters round each. Its metal has taken up no more water there, so the other levels include any that it then binds.", "cluster": {"centre": "Mo6", "centre's_charge": 1.97, "centre's_neighbours": [{"atoms": "Mo6–O5", "group": "O(Mo), which leaves", "length_ang": 1.88, "bond_order": 0.76, "charge": -0.8, "hydrogen_bonds_accepted": 0}, {"atoms": "Mo6–O7", "group": "O", "length_ang": 1.697, "bond_order": 1.72, "charge": -0.62, "hydrogen_bonds_accepted": 0, "angle_from_the_leaving_atom": 110}, {"atoms": "Mo6–O8", "group": "O", "length_ang": 1.695, "bond_order": 1.73, "charge": -0.61, "hydrogen_bonds_accepted": 0, "angle_from_the_leaving_atom": 108}, {"atoms": "Mo6–O9", "group": "OH", "length_ang": 1.867, "bond_order": 0.87, "charge": -0.77, "hydrogen_bonds_accepted": 0, "angle_from_the_leaving_atom": 111}], "highest_filled_eV": -11.493, "lowest_empty_eV": -0.696, "imaginary_modes_counted_as_real_per_cm": ["28i"]}, "etchant_with_its_waters": {"molecules": "2 HF + 3 H₂O", "highest_filled_eV": -11.835}}, "mechanism": "binding first: the metal takes a new group, beside its waters or in place of one, and the bond breaks afterwards", "lowest_path_found": [{"point": "the reactants' complex", "molecules": "Mo₂H₇O₉⁺ + HF₂⁻ + H₂O", "free_energy_at_25_C_kJ_per_mol": {"ωB97M-V": 8.5, "PBE0-D3(BJ)": 20.1, "r²SCAN-D4": 6.8, "LC-ωPBE-D3(BJ)": 11.9, "ωB97M-V in C-PCM": 1.8}, "energy_without_thermal_terms_by_ωB97M-V_kJ_per_mol": -75.4, "centre": "Mo6", "centre's_charge": 1.89, "centre's_neighbours": [{"atoms": "Mo6–O5", "group": "O(Mo), which leaves", "length_ang": 1.899, "bond_order": 0.74, "charge": -0.78, "hydrogen_bonds_accepted": 0}, {"atoms": "Mo6–O7", "group": "O", "length_ang": 1.694, "bond_order": 1.81, "charge": -0.54, "hydrogen_bonds_accepted": 0, "angle_from_the_leaving_atom": 102}, {"atoms": "Mo6–O8", "group": "O", "length_ang": 1.694, "bond_order": 1.81, "charge": -0.54, "hydrogen_bonds_accepted": 0, "angle_from_the_leaving_atom": 103}, {"atoms": "Mo6–O9", "group": "OH₂", "length_ang": 2.279, "bond_order": 0.24, "charge": -0.76, "hydrogen_bonds_accepted": 0, "angle_from_the_leaving_atom": 83}, {"atoms": "Mo6–O12", "group": "OH₂", "length_ang": 2.288, "bond_order": 0.22, "charge": -0.75, "hydrogen_bonds_accepted": 0, "angle_from_the_leaving_atom": 87}, {"atoms": "Mo6–O13", "group": "OH₂", "length_ang": 2.15, "bond_order": 0.35, "charge": -0.69, "hydrogen_bonds_accepted": 0, "angle_from_the_leaving_atom": 158}]}, {"point": "saddle 1", "what": "Between the two ends of its descents, Mo6–F10 forms.", "unstable_mode_per_cm": "85i", "that_mode_mostly_changes": ["Mo6–F10"], "free_energy_at_25_C_kJ_per_mol": {"ωB97M-V": 18.1, "PBE0-D3(BJ)": 34.3, "r²SCAN-D4": 17.5, "LC-ωPBE-D3(BJ)": 23.0, "ωB97M-V in C-PCM": 0.8}, "energy_without_thermal_terms_by_ωB97M-V_kJ_per_mol": -59.8, "centre": "Mo6", "centre's_charge": 1.94, "centre's_neighbours": [{"atoms": "Mo6–O5", "group": "O(Mo), which leaves", "length_ang": 1.864, "bond_order": 0.79, "charge": -0.77, "hydrogen_bonds_accepted": 0}, {"atoms": "Mo6–O7", "group": "O", "length_ang": 1.702, "bond_order": 1.69, "charge": -0.65, "hydrogen_bonds_accepted": 0, "angle_from_the_leaving_atom": 109}, {"atoms": "Mo6–O8", "group": "OH", "length_ang": 1.874, "bond_order": 0.86, "charge": -0.78, "hydrogen_bonds_accepted": 0, "angle_from_the_leaving_atom": 115}, {"atoms": "Mo6–O9", "group": "O", "length_ang": 1.698, "bond_order": 1.73, "charge": -0.61, "hydrogen_bonds_accepted": 0, "angle_from_the_leaving_atom": 108}, {"atoms": "Mo6–F10", "group": "F", "length_ang": 2.941, "bond_order": 0.04, "charge": -0.63, "hydrogen_bonds_accepted": 3, "angle_from_the_leaving_atom": 80}]}, {"point": "intermediate 1", "what": "an intermediate with the bond whole, and a new group other than water on the metal", "molecules": "Mo₂H₉O₁₀F + HF", "free_energy_at_25_C_kJ_per_mol": {"ωB97M-V": -14.5, "PBE0-D3(BJ)": 10.8, "r²SCAN-D4": -16.0, "LC-ωPBE-D3(BJ)": -9.7, "ωB97M-V in C-PCM": -43.4}, "energy_without_thermal_terms_by_ωB97M-V_kJ_per_mol": -96.8, "centre": "Mo6", "centre's_charge": 1.93, "centre's_neighbours": [{"atoms": "Mo6–O5", "group": "O(Mo), which leaves", "length_ang": 1.882, "bond_order": 0.78, "charge": -0.79, "hydrogen_bonds_accepted": 0}, {"atoms": "Mo6–O7", "group": "O", "length_ang": 1.701, "bond_order": 1.75, "charge": -0.59, "hydrogen_bonds_accepted": 0, "angle_from_the_leaving_atom": 101}, {"atoms": "Mo6–O8", "group": "O", "length_ang": 1.71, "bond_order": 1.68, "charge": -0.61, "hydrogen_bonds_accepted": 1, "angle_from_the_leaving_atom": 100}, {"atoms": "Mo6–O9", "group": "OH₂", "length_ang": 2.339, "bond_order": 0.19, "charge": -0.76, "hydrogen_bonds_accepted": 0, "angle_from_the_leaving_atom": 81}, {"atoms": "Mo6–F11", "group": "F", "length_ang": 1.929, "bond_order": 0.56, "charge": -0.57, "hydrogen_bonds_accepted": 0, "angle_from_the_leaving_atom": 149}, {"atoms": "Mo6–O13", "group": "OH₂", "length_ang": 2.351, "bond_order": 0.18, "charge": -0.74, "hydrogen_bonds_accepted": 0, "angle_from_the_leaving_atom": 78}]}, {"point": "saddle 2", "what": "Between the two ends of its descents, Mo6–F10 forms and H23 moves from F10 to O14.", "unstable_mode_per_cm": "56i", "that_mode_mostly_changes": ["Mo6–F10"], "free_energy_at_25_C_kJ_per_mol": {"ωB97M-V": 5.6, "PBE0-D3(BJ)": 8.9, "r²SCAN-D4": -3.6, "LC-ωPBE-D3(BJ)": 4.5, "ωB97M-V in C-PCM": -8.3}, "energy_without_thermal_terms_by_ωB97M-V_kJ_per_mol": -70.7, "centre": "Mo6", "centre's_charge": 1.95, "centre's_neighbours": [{"atoms": "Mo6–O5", "group": "O(Mo), which leaves", "length_ang": 1.928, "bond_order": 0.66, "charge": -0.79, "hydrogen_bonds_accepted": 0}, {"atoms": "Mo6–O7", "group": "O", "length_ang": 1.696, "bond_order": 1.77, "charge": -0.58, "hydrogen_bonds_accepted": 0, "angle_from_the_leaving_atom": 98}, {"atoms": "Mo6–O8", "group": "O", "length_ang": 1.69, "bond_order": 1.79, "charge": -0.57, "hydrogen_bonds_accepted": 0, "angle_from_the_leaving_atom": 101}, {"atoms": "Mo6–O9", "group": "OH₂", "length_ang": 2.164, "bond_order": 0.31, "charge": -0.74, "hydrogen_bonds_accepted": 0, "angle_from_the_leaving_atom": 78}, {"atoms": "Mo6–F10", "group": "FH", "length_ang": 3.262, "bond_order": 0, "charge": -0.55, "hydrogen_bonds_accepted": 1, "angle_from_the_leaving_atom": 85}, {"atoms": "Mo6–F11", "group": "F", "length_ang": 1.918, "bond_order": 0.58, "charge": -0.56, "hydrogen_bonds_accepted": 0, "angle_from_the_leaving_atom": 149}], "other_changing_bonds": [{"atoms": "F10–H23", "length_ang": 1.027, "bond_order": 0.54}, {"atoms": "O14–H23", "length_ang": 1.384, "bond_order": 0.28}]}, {"point": "intermediate 2", "what": "an intermediate with the bond whole, and a new group other than water on the metal", "molecules": "Mo₂H₃O₇F₂⁻ + H₃O⁺ + 2 H₂O", "free_energy_at_25_C_kJ_per_mol": {"ωB97M-V": -23.0, "PBE0-D3(BJ)": -11.3, "r²SCAN-D4": -28.2, "LC-ωPBE-D3(BJ)": -21.4, "ωB97M-V in C-PCM": -36.9}, "energy_without_thermal_terms_by_ωB97M-V_kJ_per_mol": -106.8, "centre": "Mo6", "centre's_charge": 1.95, "centre's_neighbours": [{"atoms": "Mo6–O5", "group": "O(Mo), which leaves", "length_ang": 1.983, "bond_order": 0.54, "charge": -0.79, "hydrogen_bonds_accepted": 0}, {"atoms": "Mo6–O7", "group": "O", "length_ang": 1.697, "bond_order": 1.78, "charge": -0.57, "hydrogen_bonds_accepted": 0, "angle_from_the_leaving_atom": 98}, {"atoms": "Mo6–O8", "group": "O", "length_ang": 1.704, "bond_order": 1.75, "charge": -0.6, "hydrogen_bonds_accepted": 0, "angle_from_the_leaving_atom": 96}, {"atoms": "Mo6–O9", "group": "OH₂", "length_ang": 2.373, "bond_order": 0.18, "charge": -0.76, "hydrogen_bonds_accepted": 0, "angle_from_the_leaving_atom": 81}, {"atoms": "Mo6–F10", "group": "F", "length_ang": 2.076, "bond_order": 0.33, "charge": -0.63, "hydrogen_bonds_accepted": 1, "angle_from_the_leaving_atom": 80}, {"atoms": "Mo6–F11", "group": "F", "length_ang": 1.921, "bond_order": 0.57, "charge": -0.57, "hydrogen_bonds_accepted": 0, "angle_from_the_leaving_atom": 156}]}, {"point": "saddle 3", "what": "Between the two ends of its descents, Mo6–O5 breaks.", "unstable_mode_per_cm": "43i", "that_mode_mostly_changes": ["O5–Mo6"], "free_energy_at_25_C_kJ_per_mol": {"ωB97M-V": -1.4, "PBE0-D3(BJ)": 26.2, "r²SCAN-D4": 0.8, "LC-ωPBE-D3(BJ)": 4.2, "ωB97M-V in C-PCM": -28.3}, "energy_without_thermal_terms_by_ωB97M-V_kJ_per_mol": -82.9, "centre": "Mo6", "centre's_charge": 2.0, "centre's_neighbours": [{"atoms": "Mo6–O5", "group": "O(Mo), which leaves", "length_ang": 3.307, "bond_order": 0, "charge": -0.61, "hydrogen_bonds_accepted": 0}, {"atoms": "Mo6–O7", "group": "O", "length_ang": 1.69, "bond_order": 1.79, "charge": -0.57, "hydrogen_bonds_accepted": 0, "angle_from_the_leaving_atom": 70}, {"atoms": "Mo6–O8", "group": "O", "length_ang": 1.685, "bond_order": 1.82, "charge": -0.55, "hydrogen_bonds_accepted": 0, "angle_from_the_leaving_atom": 176}, {"atoms": "Mo6–O9", "group": "OH₂", "length_ang": 2.155, "bond_order": 0.33, "charge": -0.74, "hydrogen_bonds_accepted": 0, "angle_from_the_leaving_atom": 68}, {"atoms": "Mo6–F10", "group": "F", "length_ang": 1.926, "bond_order": 0.55, "charge": -0.54, "hydrogen_bonds_accepted": 1, "angle_from_the_leaving_atom": 78}, {"atoms": "Mo6–F11", "group": "F", "length_ang": 1.905, "bond_order": 0.6, "charge": -0.55, "hydrogen_bonds_accepted": 0, "angle_from_the_leaving_atom": 83}]}, {"point": "the products' complex", "molecules": "MoH₆O₆ + MoH₄O₄F₂", "free_energy_at_25_C_kJ_per_mol": {"ωB97M-V": -19.0, "PBE0-D3(BJ)": 15.2, "r²SCAN-D4": -16.6, "LC-ωPBE-D3(BJ)": -10.8, "ωB97M-V in C-PCM": -47.0}, "energy_without_thermal_terms_by_ωB97M-V_kJ_per_mol": -105.0, "centre": "Mo6", "centre's_charge": 1.97, "centre's_neighbours": [{"atoms": "Mo6–O5", "group": "O(Mo), which leaves", "length_ang": 6.563, "bond_order": 0, "charge": -0.59, "hydrogen_bonds_accepted": 0}, {"atoms": "Mo6–O7", "group": "O", "length_ang": 1.694, "bond_order": 1.8, "charge": -0.56, "hydrogen_bonds_accepted": 0}, {"atoms": "Mo6–O8", "group": "O", "length_ang": 1.695, "bond_order": 1.79, "charge": -0.57, "hydrogen_bonds_accepted": 0}, {"atoms": "Mo6–O9", "group": "OH₂", "length_ang": 2.325, "bond_order": 0.2, "charge": -0.75, "hydrogen_bonds_accepted": 0}, {"atoms": "Mo6–F10", "group": "F", "length_ang": 1.937, "bond_order": 0.53, "charge": -0.55, "hydrogen_bonds_accepted": 1}, {"atoms": "Mo6–F11", "group": "F", "length_ang": 1.904, "bond_order": 0.6, "charge": -0.55, "hydrogen_bonds_accepted": 0}, {"atoms": "Mo6–O12", "group": "OH₂", "length_ang": 2.249, "bond_order": 0.24, "charge": -0.75, "hydrogen_bonds_accepted": 0}]}], "barrier": {"at_25_C_kJ_per_mol": {"ωB97M-V": 21.6, "PBE0-D3(BJ)": 37.5, "r²SCAN-D4": 29.0, "LC-ωPBE-D3(BJ)": 25.6, "ωB97M-V in C-PCM": 35.0}, "range_over_the_methods_kJ_per_mol": 15.9, "that_range_as_percent_of_ωB97M-V's_barrier": 74, "by_ωB97M-V_it_runs": "from intermediate 2 to saddle 3", "its_parts_by_ωB97M-V_kJ_per_mol": {"energy_in_a_vacuum": -15.0, "the_continuum": 38.9, "zero_point_energy": -1.0, "thermal_enthalpy": -0.4, "minus_T_times_entropy": -0.9}, "the_same_rise_by_the_structures'_B3LYP-D4_kJ_per_mol": 51.1}, "rates": [{"celsius": 25, "barrier_by_ωB97M-V_kJ_per_mol": 21.6, "log10_of_the_rate_per_second_with_1_mol_per_L_of_etchant_with_its_parts_together": {"ωB97M-V": 9.0, "PBE0-D3(BJ)": 6.2, "r²SCAN-D4": 7.7, "LC-ωPBE-D3(BJ)": 8.3, "ωB97M-V in C-PCM": 6.7}}, {"celsius": 80, "barrier_by_ωB97M-V_kJ_per_mol": 29.7, "log10_of_the_rate_per_second_with_1_mol_per_L_of_etchant_with_its_parts_together": {"ωB97M-V": 8.5, "PBE0-D3(BJ)": 6.1, "r²SCAN-D4": 8.6, "LC-ωPBE-D3(BJ)": 7.8, "ωB97M-V in C-PCM": 7.5}}], "another_path": {"mechanism": "binding first: the metal takes a new group, beside its waters or in place of one, and the bond breaks afterwards", "points": ["the reactants' complex", "saddle 1", "intermediate 1", "saddle 2", "intermediate 2", {"point": "saddle 4", "what": "Between the two ends of its descents, H24 moves from O13 to O5.", "unstable_mode_per_cm": "664i", "that_mode_mostly_changes": ["O13–H24", "O5–H24"], "free_energy_at_25_C_kJ_per_mol": {"ωB97M-V": -19.4, "PBE0-D3(BJ)": -1.9, "r²SCAN-D4": -25.5, "LC-ωPBE-D3(BJ)": -18.2, "ωB97M-V in C-PCM": -39.4}, "energy_without_thermal_terms_by_ωB97M-V_kJ_per_mol": -90.4, "centre": "Mo6", "centre's_charge": 1.96, "centre's_neighbours": [{"atoms": "Mo6–O5", "group": "OH(Mo), which leaves", "length_ang": 2.228, "bond_order": 0.26, "charge": -0.83, "hydrogen_bonds_accepted": 0}, {"atoms": "Mo6–O7", "group": "O", "length_ang": 1.698, "bond_order": 1.78, "charge": -0.57, "hydrogen_bonds_accepted": 0, "angle_from_the_leaving_atom": 163}, {"atoms": "Mo6–O8", "group": "O", "length_ang": 1.692, "bond_order": 1.8, "charge": -0.56, "hydrogen_bonds_accepted": 0, "angle_from_the_leaving_atom": 92}, {"atoms": "Mo6–O9", "group": "OH₂", "length_ang": 2.33, "bond_order": 0.18, "charge": -0.74, "hydrogen_bonds_accepted": 0, "angle_from_the_leaving_atom": 72}, {"atoms": "Mo6–F10", "group": "F", "length_ang": 1.935, "bond_order": 0.54, "charge": -0.56, "hydrogen_bonds_accepted": 1, "angle_from_the_leaving_atom": 80}, {"atoms": "Mo6–F11", "group": "F", "length_ang": 1.908, "bond_order": 0.6, "charge": -0.55, "hydrogen_bonds_accepted": 0, "angle_from_the_leaving_atom": 81}], "other_changing_bonds": [{"atoms": "O5–H24", "length_ang": 1.185, "bond_order": 0.43}, {"atoms": "O13–H24", "length_ang": 1.23, "bond_order": 0.39}]}, {"point": "intermediate 3", "what": "an intermediate with the bond whole, and a new group other than water on the metal", "molecules": "Mo₂H₈O₉F₂ + H₂O", "free_energy_at_25_C_kJ_per_mol": {"ωB97M-V": -22.0, "PBE0-D3(BJ)": 14.8, "r²SCAN-D4": -14.3, "LC-ωPBE-D3(BJ)": -14.7, "ωB97M-V in C-PCM": -46.8}, "energy_without_thermal_terms_by_ωB97M-V_kJ_per_mol": -112.9, "centre": "Mo6", "centre's_charge": 1.96, "centre's_neighbours": [{"atoms": "Mo6–O5", "group": "OH(Mo), which leaves", "length_ang": 2.224, "bond_order": 0.26, "charge": -0.84, "hydrogen_bonds_accepted": 0}, {"atoms": "Mo6–O7", "group": "O", "length_ang": 1.693, "bond_order": 1.8, "charge": -0.56, "hydrogen_bonds_accepted": 0, "angle_from_the_leaving_atom": 94}, {"atoms": "Mo6–O8", "group": "O", "length_ang": 1.698, "bond_order": 1.78, "charge": -0.57, "hydrogen_bonds_accepted": 0, "angle_from_the_leaving_atom": 162}, {"atoms": "Mo6–O9", "group": "OH₂", "length_ang": 2.318, "bond_order": 0.2, "charge": -0.76, "hydrogen_bonds_accepted": 0, "angle_from_the_leaving_atom": 76}, {"atoms": "Mo6–F10", "group": "F", "length_ang": 1.945, "bond_order": 0.52, "charge": -0.56, "hydrogen_bonds_accepted": 1, "angle_from_the_leaving_atom": 82}, {"atoms": "Mo6–F11", "group": "F", "length_ang": 1.911, "bond_order": 0.59, "charge": -0.56, "hydrogen_bonds_accepted": 0, "angle_from_the_leaving_atom": 79}]}, {"point": "saddle 5", "what": "Between the two ends of its descents, Mo6–O5 breaks.", "unstable_mode_per_cm": "85i", "that_mode_mostly_changes": ["O5–Mo6"], "free_energy_at_25_C_kJ_per_mol": {"ωB97M-V": 1.3, "PBE0-D3(BJ)": 13.8, "r²SCAN-D4": -3.1, "LC-ωPBE-D3(BJ)": 2.4, "ωB97M-V in C-PCM": -10.3}, "energy_without_thermal_terms_by_ωB97M-V_kJ_per_mol": -73.5, "centre": "Mo6", "centre's_charge": 2.0, "centre's_neighbours": [{"atoms": "Mo6–O5", "group": "OH(Mo), which leaves", "length_ang": 3.122, "bond_order": 0.04, "charge": -0.79, "hydrogen_bonds_accepted": 1}, {"atoms": "Mo6–O7", "group": "O", "length_ang": 1.699, "bond_order": 1.74, "charge": -0.59, "hydrogen_bonds_accepted": 1, "angle_from_the_leaving_atom": 74}, {"atoms": "Mo6–O8", "group": "O", "length_ang": 1.685, "bond_order": 1.81, "charge": -0.55, "hydrogen_bonds_accepted": 0, "angle_from_the_leaving_atom": 173}, {"atoms": "Mo6–O9", "group": "OH₂", "length_ang": 2.163, "bond_order": 0.32, "charge": -0.74, "hydrogen_bonds_accepted": 0, "angle_from_the_leaving_atom": 72}, {"atoms": "Mo6–F10", "group": "F", "length_ang": 1.903, "bond_order": 0.6, "charge": -0.54, "hydrogen_bonds_accepted": 0, "angle_from_the_leaving_atom": 86}, {"atoms": "Mo6–F11", "group": "F", "length_ang": 1.902, "bond_order": 0.6, "charge": -0.55, "hydrogen_bonds_accepted": 0, "angle_from_the_leaving_atom": 72}]}, "the products' complex"], "barrier_at_25_C_kJ_per_mol": {"ωB97M-V": 24.4, "PBE0-D3(BJ)": 34.3, "r²SCAN-D4": 25.1, "LC-ωPBE-D3(BJ)": 23.8, "ωB97M-V in C-PCM": 36.5}}, "net_reaction": {"about": "That bond's reaction with the neutral reagent, between separate molecules in the continuum with no explicit water, each at 1 mol/L but for water, which is pure. Against eight measured equilibria, ωB97M-V's net reactions are 28 kJ/mol (109%) too favourable for the four in which HF replaces a borate's OH, and 6 (47%) off on average for the rest. Against the NBS tables (Wagman et al., J. Phys. Chem. Ref. Data 11, Suppl. 2, 1982), ωB97M-V in SMD hydrates a lone HF 14 kJ/mol (43%) too weakly, and a water 4 kJ/mol (16%) too strongly, which by itself makes the side with HF too high.", "smiles": "F + [O]=[Mo](=[O])([OH])[O][Mo](=[O])(=[O])[OH] >> [O]=[Mo](=[O])([OH])[F] + [O]=[Mo](=[O])([OH])[OH]", "free_energy_at_25_C_kJ_per_mol": {"ωB97M-V": -15.1, "PBE0-D3(BJ)": -8.4, "r²SCAN-D4": -15.9, "LC-ωPBE-D3(BJ)": -12.6, "CCSD(T)": 0.5, "ωB97M-V in C-PCM": -13.3}, "energy_without_thermal_terms_by_ωB97M-V_kJ_per_mol": -7.0}, "other_saddles_or_held_points": {"about": "These are the structures' own B3LYP-D4 energies, with no thermal terms, above the reactants' complex. None is on the paths above.", "list": [{"between": ["the reactants' complex", "an intermediate with the bond whole, and a new group other than water on the metal"], "is_a_saddle": true, "energy_kJ_per_mol": 30.7, "changing_bonds_ang": ["Mo–F 3.04"]}]}, "starts_in_the_search": 9583, "series": ["MO₂(OH)–OMO₂OH, in which what changes is the element M", "MoO₂(OH)–OMoO₂OH with each etchant"], "structures_ang": {"the separate cluster": ["O 0.013 0.832 -2.370", "Mo 0.244 -0.690 -1.662", "O 1.974 -1.318 -1.981", "O -0.847 -1.778 -2.377", "O -0.124 -0.597 0.179", "Mo -0.273 0.577 1.640", "O 0.750 1.913 1.423", "O 0.221 -0.248 3.037", "O -2.016 1.222 1.820", "H 2.702 -0.685 -2.125", "H -2.645 0.774 2.417"], "the reactants' complex": ["O 1.248 -3.462 -0.326", "Mo 2.345 -2.119 0.324", "O 3.529 -2.830 1.319", "O 3.116 -1.306 -0.961", "O 1.362 -0.875 1.308", "Mo 0.665 0.892 1.272", "O 2.080 1.820 1.365", "O -0.070 1.049 2.789", "O -1.223 -0.170 0.563", "F -0.166 -2.875 -2.414", "F -0.860 -0.726 -1.977", "O 0.977 0.842 -0.994", "O -0.450 2.585 0.557", "O -2.988 1.952 0.848", "H 0.717 -3.288 -1.160", "H -1.214 -0.471 -0.382", "H -1.448 2.496 0.632", "H -0.497 -1.873 -2.224", "H 1.859 0.499 -1.225", "H 0.331 0.270 -1.490", "H -3.400 2.170 1.700", "H -0.246 2.839 -0.360", "H -3.641 2.193 0.171", "H -2.026 0.388 0.667"], "saddle 1": ["O -0.482 0.841 -2.733", "Mo 0.566 0.735 -1.407", "O 1.438 -1.098 -2.147", "O 1.966 1.554 -1.908", "O -0.210 1.945 -0.186", "Mo -1.526 2.689 0.905", "O -0.887 2.939 2.463", "O -3.127 1.718 0.968", "O -1.934 4.210 0.272", "F -1.452 -0.053 1.968", "F 0.704 -0.067 2.814", "O -0.724 -0.756 -0.392", "O 0.308 -3.198 -1.031", "O 1.860 0.050 0.397", "H 1.451 0.003 1.295", "H 1.082 -1.971 -1.800", "H 2.405 -1.134 -2.053", "H -2.977 0.888 1.477", "H -1.022 -0.541 0.539", "H -0.496 -1.712 -0.439", "H 0.845 -3.721 -0.414", "H -0.177 -3.841 -1.575", "H -0.286 -0.054 2.489", "H 2.672 0.572 0.499"], "intermediate 1": ["O 1.124 0.600 1.042", "Mo 1.004 -1.524 -0.176", "O 2.563 -1.127 -0.731", "O 0.660 -3.038 -0.861", "O -0.059 -0.387 -1.268", "Mo -1.660 0.470 -1.760", "O -1.840 -0.068 -3.363", "O -2.777 -0.463 -0.863", "O -1.222 1.650 0.212", "F 2.012 -0.541 3.374", "F -2.661 2.110 -1.939", "O 1.563 -2.152 1.638", "O -0.049 2.029 -2.467", "O -0.984 -1.582 1.050", "H -0.288 2.967 -2.380", "H -0.376 1.356 0.633", "H 1.821 1.151 0.647", "H -1.156 2.612 0.112", "H 1.849 -1.269 2.678", "H 0.811 1.934 -2.026", "H 1.382 0.489 1.982", "H -1.774 -1.253 0.571", "H -0.961 -1.095 1.890", "H 1.018 -2.868 2.005"], "saddle 2": ["O 0.259 -1.500 2.284", "Mo 1.376 -0.414 1.566", "O 2.682 -0.184 2.635", "O 2.036 -1.104 -0.019", "O 0.546 1.205 1.249", "Mo -1.110 2.092 0.816", "O -2.132 1.153 1.790", "O -0.917 3.566 1.620", "O -0.075 2.130 -1.084", "F -1.774 -0.634 -0.848", "F -2.451 2.548 -0.478", "O 2.236 1.166 -1.728", "O 0.396 -2.056 -1.729", "O -2.191 -1.967 1.115", "H 1.390 -1.558 -0.686", "H 0.840 1.741 -1.304", "H 2.378 0.373 -1.171", "H -0.582 2.241 -1.904", "H 2.956 1.774 -1.497", "H 0.180 -2.995 -1.606", "H -2.283 -2.906 0.887", "H -1.348 -1.895 1.622", "H -1.983 -1.205 -0.021", "H -0.429 -1.569 -1.511"], "intermediate 2": ["O 1.082 -2.217 1.826", "Mo 0.930 -0.509 1.915", "O 0.859 -0.045 3.549", "O 2.425 0.263 1.049", "O -0.593 -0.026 1.061", "Mo -2.111 1.231 0.843", "O -3.276 0.327 1.682", "O -1.568 2.370 1.989", "O -0.559 2.288 -0.608", "F -2.257 0.187 -0.946", "F -3.280 2.425 -0.106", "O 1.472 0.667 -1.536", "O 0.042 -3.233 -0.580", "O -0.359 -1.114 -1.941", "H 2.833 1.064 1.426", "H 0.175 1.741 -0.980", "H 2.090 0.917 -2.241", "H -0.127 3.050 -0.191", "H 2.003 0.521 -0.722", "H 0.666 -3.839 -1.009", "H 0.429 -0.484 -1.821", "H -0.181 -1.971 -1.391", "H -1.157 -0.630 -1.539", "H 0.460 -2.982 0.274"], "saddle 3": ["O 2.886 -0.697 -0.184", "Mo 1.535 0.639 0.124", "O 2.591 1.844 0.707", "O -0.191 1.192 0.908", "O 1.086 1.136 -1.445", "Mo -2.000 1.019 -2.627", "O -0.944 0.257 -3.704", "O -3.552 0.836 -3.259", "O -1.900 2.046 -0.735", "F -2.034 -0.392 -1.316", "F -1.636 2.816 -3.142", "O 0.137 -2.589 2.183", "O 1.568 -0.278 2.297", "O 0.294 -1.322 -0.240", "H -0.373 0.974 1.835", "H -1.257 1.682 -0.011", "H 0.561 -3.451 2.327", "H -1.741 3.003 -0.800", "H -0.712 -2.634 2.652", "H -0.595 -1.091 -0.576", "H 0.152 -1.872 0.566", "H 2.475 -0.441 2.601", "H 2.553 -1.536 -0.544", "H 1.096 -1.142 2.382"], "the products' complex": ["O 0.287 0.526 -1.615", "Mo -0.112 2.038 -0.440", "O 1.067 1.594 0.723", "O -1.367 3.086 0.570", "O 0.552 3.343 -1.304", "Mo 1.113 -2.853 0.785", "O 1.131 -4.158 -0.295", "O 0.546 -3.517 2.238", "O 1.159 -0.856 1.976", "F -0.546 -2.077 0.155", "F 2.976 -2.771 1.174", "O 1.844 -1.361 -0.731", "O -1.521 0.409 0.527", "O -1.913 2.035 -1.967", "H 1.137 0.013 1.509", "H 0.503 -0.795 2.688", "H 2.686 -0.921 -0.531", "H -1.915 2.611 1.216", "H 1.224 -0.652 -1.089", "H -2.528 2.772 -1.814", "H -2.465 1.235 -1.962", "H -1.196 -0.509 0.392", "H -0.218 0.396 -2.432", "H -2.444 0.412 0.227"], "saddle 4": ["O -3.052 0.155 -1.326", "Mo -1.459 0.774 -1.344", "O -1.191 1.422 -2.894", "O -1.215 2.239 -0.210", "O -0.184 -0.586 -1.170", "Mo 0.126 -1.933 0.576", "O 0.020 -2.657 2.109", "O 1.373 -2.763 -0.210", "O -1.590 -0.450 1.110", "F 1.121 -0.379 1.159", "F -1.394 -2.787 -0.200", "O -1.374 1.836 2.470", "O 1.827 -0.476 -2.499", "O 3.284 0.321 -0.473", "H -1.350 2.187 0.774", "H -1.476 0.277 1.775", "H -0.578 2.082 2.969", "H -2.468 -0.836 1.260", "H -2.126 2.149 3.000", "H 2.491 -0.160 -1.806", "H 2.630 0.115 0.224", "H 4.058 -0.227 -0.268", "H 1.753 0.234 -3.159", "H 0.774 -0.537 -1.866"], "intermediate 3": ["O 2.659 -1.470 0.030", "Mo 1.906 -0.289 0.993", "O 3.059 0.939 1.217", "O 1.980 -1.037 2.753", "O 0.889 0.529 -0.567", "Mo 0.310 -0.086 -2.624", "O 1.792 -0.840 -2.942", "O -0.582 -0.280 -4.056", "O -1.583 0.959 -1.790", "F -0.491 -1.566 -1.649", "F 0.823 1.734 -2.903", "O -2.160 0.805 0.859", "O 0.282 1.026 1.983", "O 0.037 -1.718 0.958", "H 1.504 -1.871 2.898", "H -2.398 0.732 -2.265", "H -2.785 1.498 1.125", "H -1.797 0.890 -0.823", "H -2.608 -0.032 1.066", "H -0.303 -1.774 0.038", "H -0.711 -1.423 1.501", "H -0.643 0.939 1.630", "H 0.596 1.434 -0.375", "H 0.225 0.900 2.943"], "saddle 5": ["O 0.646 -0.739 -2.715", "Mo 0.815 -1.605 -1.256", "O 0.909 -3.264 -1.643", "O 2.361 -1.134 -0.346", "O -0.652 -1.273 -0.164", "Mo -1.349 1.769 -0.057", "O -2.393 1.088 -1.212", "O -1.861 3.362 0.149", "O 0.346 1.426 1.243", "F 0.138 2.024 -1.216", "F -2.123 0.937 1.469", "O 2.811 1.445 0.116", "O 0.163 -0.874 2.494", "O -3.139 -1.644 -0.711", "H 2.599 -0.165 -0.233", "H 1.251 1.483 0.837", "H 2.899 2.017 -0.664", "H 0.326 0.593 1.812", "H 3.574 1.650 0.681", "H -3.266 -0.757 -1.097", "H -3.295 -2.265 -1.440", "H -0.152 -1.278 1.658", "H -1.625 -1.500 -0.379", "H 1.018 -1.294 2.674"]}, "run_times": ["search by a learned potential (OrbMol-v2) plus a model of solvation (24 atoms): 910 s on 32 vCPUs (AMD EPYC).", "convergence of saddles, with the descents to their ends, by B3LYP-D4 in C-PCM water, in PySCF, 15 runs (24 atoms): 531 to 1,888 s each on 16 vCPUs (AMD EPYC, Intel Xeon).", "relaxation of the lowest candidates by B3LYP-D4 in C-PCM water, in PySCF, 13 runs (24 atoms): 96 to 907 s each on 16 vCPUs (AMD EPYC, Intel Xeon).", "search by a learned potential (OrbMol-v2) plus a model of solvation, 5 runs (11 to 24 atoms): 103 to 1,682 s each on 16 vCPUs (AMD EPYC, Intel Xeon).", "vibrations by B3LYP-D4 in C-PCM water, in PySCF, 14 runs (24 atoms): 598 to 1,052 s each on 32 vCPUs (AMD EPYC, Intel Xeon).", "def2-TZVPD single points in PySCF, in four functionals in SMD water, and in ωB97M-V also in C-PCM and a vacuum, 24 runs (24 atoms): 797 to 1,745 s each on 8 vCPUs (AMD EPYC, Intel Xeon).", "relaxation of the lowest candidates by B3LYP-D4 in C-PCM water, in PySCF (11 atoms): 548 s on 8 vCPUs (Intel Xeon).", "vibrations by B3LYP-D4 in C-PCM water, in PySCF (11 atoms): 165 s on 16 vCPUs (AMD EPYC).", "relaxation of the lowest candidates by B3LYP-D4 in C-PCM water, in PySCF, 5 runs (2 to 13 atoms): 12 to 132 s each on 4 vCPUs (AMD EPYC).", "vibrations by B3LYP-D4 in C-PCM water, in PySCF, 5 runs (2 to 13 atoms): 7 to 180 s each on 4 vCPUs (AMD EPYC, Intel Xeon).", "def2-TZVPD single points in PySCF, in four functionals in SMD water, and in ωB97M-V also in C-PCM and a vacuum, 6 runs (2 to 13 atoms): 11 to 608 s each on 4 vCPUs (AMD EPYC, Intel Xeon).", "search by a learned potential (OrbMol-v2) plus a model of solvation, 3 runs (2 to 7 atoms): 11 to 157 s each on 4 vCPUs (AMD EPYC)."]}